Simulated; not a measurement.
{"formula": "Ba2YCu4O8", "space_group": "Cmmm", "property": "relaxed structure and ground state", "method": {"name": "vdW-DF2", "program": "VASP 6.6.1", "in_general": "The crystal is relaxed with density functional theory in VASP, a plane-wave PAW code, using vdW-DF2, a nonlocal van der Waals functional, with spin. DFT starts from a learned potential's guess (PET-MAD or PET-OMat) where that lies near the starting structure, and from the starting structure too where the guess goes far. A few collinear magnetic orders are tried wherever a moment survives, and the relaxation keeps the starting symmetry unless such an order lowers it. All this is at 0 K, for perfectly ordered crystals, without zero-point energy, spin–orbit coupling or a Hubbard U. VASP gives the energies, forces and stresses, and our own optimiser moves the atoms and the cell, with the stress corrected for the finite cutoff."}, "values": {"volume_Å3_per_atom": 14.77, "density_g_per_cm3": 5.59, "formation_energy_eV_per_atom": -1.972, "band_gap_eV": 0.0, "magnetic_order": "none"}, "structure": {"cell": {"a": 3.989, "b": 28.214, "c": 3.938}, "sites": [["Ba", "4i", 0, 0.1361, 0], ["Y", "2a", 0, 0, 0], ["Cu", "4j", 0, 0.2868, 0.5], ["Cu", "4j", 0, 0.439, 0.5], ["O", "4i", 0, 0.4489, 0], ["O", "4j", 0, 0.0516, 0.5], ["O", "4j", 0, 0.2184, 0.5], ["O", "4j", 0, 0.3534, 0.5]], "relaxed_in": "vdW-DF2", "starting_structure": "a measured one from the Crystallography Open Database", "before_relaxation": {"space_group": "Cmmm", "cell": {"a": 3.871, "b": 27.231, "c": 3.84}, "sites": [["Ba", "4i", 0, 0.135, 0], ["Y", "2a", 0, 0, 0], ["Cu", "4j", 0, 0.287, 0.5], ["Cu", "4j", 0, 0.4386, 0.5], ["O", "4i", 0, 0.4475, 0], ["O", "4j", 0, 0.0521, 0.5], ["O", "4j", 0, 0.2182, 0.5], ["O", "4j", 0, 0.3544, 0.5]]}}, "measured": ["Measured at 295 K: a = 3.871 Å, b = 27.231 Å and c = 3.840 Å (Lightfoot et al., Acta Crystallographica C, 1991; COD 1000031). The relaxed volume is 9.5% larger. In the measured cell, the relaxed fractional coordinates put every atom within 0.04 Å of its measured place."], "notes_on_the_results": {"notes": ["Relaxed Ba₂YCu₄O₈: space group Cmmm, 15 atoms in the primitive cell, 14.77 Å³ per atom, 5.59 g/cm³", "Neighbours: Ba has 10 O at 2.82 to 3.12 Å. Y has 8 O (4 at 2.45 and 4 at 2.46 Å) [YO₈ cube]. Cu1 has 4 O (1 at 1.88, 1 at 1.93 and 2 at 2.00 Å) [CuO₄ square, angles 86 to 94°]. Cu2 has 5 O (2 at 1.99, 2 at 2.01 and 1 at 2.41 Å) [CuO₅ square pyramid]. O1 and O2 have 2 Cu at 1.99 to 2.01 Å (164 to 165° apart), 2 Y at 2.45 to 2.46 Å and 2 Ba at 3.09 to 3.12 Å. O3 has 3 Cu (1 at 1.93 and 2 at 2.00 Å) and 2 Ba at 3.04 Å. O4 has 2 Cu at 1.88 and 2.41 Å (180° apart) and 4 Ba at 2.82 Å. The shortest Cu–Cu distance is 2.88 Å, Y–Cu 3.29 Å, Ba–Cu 3.51 Å, Ba–Y 3.84 Å, Ba–Ba 3.94 Å and Y–Y 3.94 Å.", "Formation energy: −1.972 eV per atom, from bcc Ba (space group Im-3m), hcp Y (space group P6_3/mmc), fcc Cu (space group Fm-3m) and O₂ molecules.", "Magnetism: no moments. No lower state came from starting with parallel or opposed spins.", "Band gap (vdW-DF2): none, so it is a metal. The density of states at the Fermi level, averaged over about 0.1 eV, is 0.25 per eV per atom."]}, "run_times": {"this_calculation": ["VASP, vdW-DF2 single point, 12 runs: from 45 s (15 atoms, 80 k-points, light settings) to 7.2 min (30 atoms, 50 k-points, spin-polarised, light settings) on 32 vCPUs, summing to 31 min.", "The learned potential PET-OMat, finite-difference Hessian to precondition DFT's relaxation, 2 runs (15 atoms): 11 s each on 4 vCPUs (AMD EPYC).", "VASP, vdW-DF2 relaxation, 2 runs (15 atoms): 18 min (196 k-points, 3 steps) and 25 min (112 k-points, 5 steps) on 32 vCPUs (AMD EPYC).", "VASP, vdW-DF2 single point with band energies (15 atoms, 196 k-points, bands at 123 k-points): 11 min on 32 vCPUs (AMD EPYC).", "Together these used 45 vCPU-hours."]}}